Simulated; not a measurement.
{"formula": "C16H32N8O4PtS4", "space_group": "P-1", "property": "orbital make-up of the electronic states", "method": {"name": "r²SCAN+rVV10, with Löwdin's projections of the states", "program": "our DFT code", "known_error": "In our tests on 61 crystals, our DFT code and VASP agreed within 0.05 eV on a centre and 1 point on a share nine times in ten, but another choice of orbitals often changes a share by 10 to 60% of itself, and typically moves a centre by 0.1 eV, or by 0.3 for an early metal's d and 0.7 for a metal's p."}, "notes": ["Our DFT code projects the states on free atoms' orbitals, made orthogonal by Löwdin's method, and our own script averages over energy, so counts and shares are approximate.", "A shell's centre is the mean energy of the middle 80% of its filled states, over all its element's atoms, and its marks are the means around their 10% and 90% points. Its count includes its share of the bonds, so a formally empty shell has one too.", "Energies are from the valence-band top, and states are counted down to −12 eV. A shell may have gaps between its marks, so its centre is a mean and needn't be a level. Weight in a distant band can pull a mark far out, and the centre too.", "The shares of the highest filled and the lowest empty state are means over any states that are degenerate with them. Those within 0.3 eV can differ, since a flatter band nearby can outweigh that state.", "The rest of the states lies in shells that aren't named, such as most elements' outer s, or in no orbital, as between the atoms. Most metals' empty p shells aren't projected on, so their neighbours' counts and shares take in part of that weight.", "These states are calculated without spin–orbit coupling, which would split Pt 5d.", "The remaining notes are on the crystal's structure and ground state.", "In a crystal of molecules, the gap in r²SCAN+rVV10 was typically 35 to 45% narrower than by G₀W₀ in our tests."], "caution": "Some of these results are doubtful; see the notes after them.", "structure": {"cell": {"a": 8.515, "b": 9.171, "c": 9.339, "alpha": 85.15, "beta": 67.47, "gamma": 65.72}, "sites": [["N", "2i", 0.0843, 0.8871, 0.6377], ["N", "2i", 0.1481, 0.6072, 0.8702], ["N", "2i", 0.2613, 0.0183, 0.4859], ["N", "2i", 0.4635, 0.4921, 0.8129], ["H", "2i", 0.0224, 0.1124, 0.2623], ["H", "2i", 0.0101, 0.4874, 0.8281], ["H", "2i", 0.0259, 0.7068, 0.8979], ["H", "2i", 0.0855, 0.6828, 0.5617], ["H", "2i", 0.1629, 0.7957, 0.4085], ["H", "2i", 0.1913, 0.3632, 0.8909], ["H", "2i", 0.2232, 0.2588, 0.4532], ["H", "2i", 0.2478, 0.421, 0.6985], ["H", "2i", 0.2669, 0.6253, 0.1967], ["H", "2i", 0.3117, 0.6801, 0.5048], ["H", "2i", 0.3024, 0.9458, 0.3881], ["H", "2i", 0.2995, 0.4619, 0.3156], ["H", "2i", 0.3748, 0.1534, 0.5507], ["H", "2i", 0.3825, 0.4239, 0.112], ["H", "2i", 0.4484, 0.1104, 0.3472], ["H", "2i", 0.465, 0.3797, 0.8091], ["Pt", "1a", 0, 0, 0], ["C", "2i", 0.144, 0.0029, 0.6231], ["C", "2i", 0.1503, 0.4612, 0.8194], ["C", "2i", 0.1662, 0.7549, 0.521], ["C", "2i", 0.3017, 0.6221, 0.8576], ["C", "2i", 0.3304, 0.1424, 0.4585], ["C", "2i", 0.3655, 0.0864, 0.058], ["C", "2i", 0.3619, 0.504, 0.2038], ["C", "2i", 0.4794, 0.9262, 0.0898], ["O", "2i", 0.2031, 0.1888, 0.1293], ["O", "2i", 0.4515, 0.8395, 0.2], ["S", "2i", 0.0683, 0.1366, 0.7797], ["S", "2i", 0.3019, 0.8028, 0.8943]], "relaxed_in": "r²SCAN+rVV10", "starting_structure": "a measured one from the Crystallography Open Database"}, "values": {"filled_shells": {"N 2p": {"electrons_per_atom": 3.5, "centre_eV": -6.24, "lower_mark_eV": -10.5, "upper_mark_eV": -1.6}, "H 1s": {"electrons_per_atom": 0.6, "centre_eV": -6.59, "lower_mark_eV": -10.4, "upper_mark_eV": -3.8}, "Pt 5d": {"electrons_per_atom": 8.8, "centre_eV": -2.73, "lower_mark_eV": -5.7, "upper_mark_eV": -0.9}, "C 2p": {"electrons_per_atom": 2.6, "centre_eV": -6.38, "lower_mark_eV": -9.2, "upper_mark_eV": -3.8}, "O 2p": {"electrons_per_atom": 4.7, "centre_eV": -4.15, "lower_mark_eV": -7.9, "upper_mark_eV": -0.7}, "S 3p": {"electrons_per_atom": 4.3, "centre_eV": -3.18, "lower_mark_eV": -6.9, "upper_mark_eV": -0.9}}, "shares_within_0.3_eV_of_the_valence_band_top_percent": {"O 2p": 67, "C 2p": 25, "N 2p": 2, "H 1s": 2, "the rest": 4}, "shares_within_0.3_eV_of_the_conduction_band_bottom_percent": {"S 3p": 41, "Pt 5d": 32, "C 2p": 8, "N 2p": 5, "H 1s": 2, "the rest": 12}, "shares_of_the_highest_filled_state_percent": {"O 2p": 67, "C 2p": 25, "N 2p": 2, "H 1s": 2, "the rest": 4}, "shares_of_the_lowest_empty_state_percent": {"S 3p": 39, "Pt 5d": 31, "C 2p": 9, "N 2p": 6, "H 1s": 2, "the rest": 12}}, "ground_state": {"method": "r²SCAN+rVV10", "program": "our DFT code", "energy_above_hull_meV_per_atom": 168, "magnetic_order": "none"}, "notes_on_the_results": {"notes": ["What a shell has below the lowest energy that is counted, as in the 2s bands of N, O and F, is left out, so its count can be short. That limit may run through a band here, so the marks and centres of N 2p and H 1s may depend on it."]}, "run_times": {"this_property": ["Our DFT code, r²SCAN+rVV10 single point with density of states (65 atoms, 36 k-points, 392-point k-mesh for the density of states): 3.5 min on 16 vCPUs (Intel Xeon)."]}}